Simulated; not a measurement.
{"film": "Ir", "face": "Ir(111)", "precursor": "Ir(C2H4)2(acac)", "co_reactants": ["AlH3(N(CH3)3)"], "abbreviations": {"Hacac": "acetylacetone (enol), C5H8O2", "acac": "acetylacetonate, C5H7O2"}, "about": "A calculated cycle of thermal atomic layer deposition (ALD), in growth on one face of the film itself, so it says nothing of nucleation on another material. Its values are calculated, and use a measurement only where they say so. The precursor and the process may never have been tried, and volatility wasn't calculated. * marks an adsorbed species, (g) a gas and (s) a solid. Formulas show which atoms are joined, and no multiple bonds.", "caveat": "In rev-vdW-DF2's tests of this slab with Cl, CO and an adatom, a finer k-mesh than the energies' moved an energy of adsorption by up to 0.02 eV (1.0%), a wider cell (where the site was the same) by 0.05 eV (2.3%), and more held layers by 0.06 eV (2.9%), where the percentages are of those energies' mean size.", "series": ["Thermal ALD on Ir(111) with AlH3(N(CH3)3), in which the metal's precursor changes", "Thermal ALD on Ir(111) from Ir(C2H4)2(acac), in which the co-reactant changes", "Thermal ALD from Ir(C2H4)2(acac) and AlH3(N(CH3)3), in which the film or its face changes"], "conditions": "Ir(C2H4)2(acac) at 10 Pa for 2 s, then AlH3(N(CH3)3) at 100 Pa for 10 s, each followed by 5 s in vacuum.", "method": {"slab": "The slab was cut from the crystal at rev-vdW-DF2's lattice (a = 3.859 Å), and is 11.1 Å thick, with its lowest 67% of atoms held.", "dft": "Plane-wave PAW DFT in our DFT code. Each adsorbed fragment and each step was calculated alone on a slab about 11 to 14 Å wide. Learned potentials proposed poses and paths, and rev-vdW-DF2 gave the structures and the adsorbates' harmonic vibrations. r²SCAN+rVV10, optB88-vdW and RPBE are single points on those. optB88-vdW is close kin to rev-vdW-DF2, so their agreement shows little. RPBE has no dispersion, and can leave a molecule unbound on those structures, which acts as a false barrier to its landing, so its kinetics means little for bulky precursors.", "network": "The steps were listed by rule: the loss of each ligand, the scissions of small fragments, chosen transfers of H and of ligands, and the ways to volatile products. A step outside that list may be faster. A metal complex or silane that any of our cycles doses is taken only in the pose in which it lands, even where a step makes it on the face. Some have a form that is lower by 0.2 to about 2 eV, so such a step can be far too slow. A larger ligand breaks down only by the one or two routes that a rough search with the learned potential PET-MAD found easiest, and takes H in one order. That choice matters: for one Ru precursor, adding other cycles' carbon fragments cut the growth 7 to 600 times, and the precursor's own deposition thousands of times. The co-reactant by itself runs on all this cycle's steps, which depend on the precursor's ligands, so its own deposit, and whether growth counts as self-limited, can differ greatly between cycles on one face.", "rates": "Harmonic transition-state theory, on the adsorbates' own modes less a saddle's lowest, with those under 50 cm⁻¹ raised to that, and ideal gases with their full entropy. There's no tunnelling, and equivalent paths count once. Diffusion and a molecule's landing in its adsorbed state are assumed to have no barrier. An atom joins or leaves a solid, with no barrier, as a bare adatom. On a flat face a lone one usually lies well above the solid, so the last ligand may leave more easily at a real step or island. A metal atom can also do so with one of the face's O, as at a kink, and in a further run with one halogen. Either can give etching, which may or may not be real. Where DFT's layers of a compound film's own elements, or of Al or Zn, gather into islands, atoms also pass straight between those and the solids, which can speed etching as well as growth, though a step's values are a lone adatom's. Other atoms first have to leave theirs.", "simulation": "Our own mean-field rate equations, with 15 sites a nm² and nothing fitted to measurements, ran from the clean face for up to 100 cycles. Residues can go on building up for thousands, so even a growth that isn't marked as still changing may later fall, or stop. By-products never return, one with a metal, Si or B but no C or H leaves no faster than its vapour pressure in that functional allows (where it isn't also a reactant, and the calculated solids and 100 Pa of O2 can make it up; RPBE's is often many powers of ten above the others', and can give false etching), and the face keeps its structure. In a cycle, residues stay on top and block the face, and a solid that their chemical potentials favour is only noted. The precursor was also run by itself, on the steps that all its cycles on this face share, and once more with its metal's carbides, nitrides, oxides and phosphides free to grow and one atomic layer of the film within reach. Any carbon of its own can also become graphite, with no barrier, in a third such run, and in no other. In those three its own O, and its N except on a nitride, are crowded as its other fragments are. No other solid has a surface of its own, so the model can miss the growth of an oxide that ends a real window. The cycles ended sooner only where they repeated exactly, or were very slow to integrate. Any others are marked as still changing if their deposit varied by over 5% plus 0.005 atoms a nm² in the last 30, unless they swing. A swing's mean can depend on the time steps. Bare foreign adatoms that are under 1e-20 a site name no solid, unless the face also holds islands of them, or bare carbon chains.", "crowding": "A fragment's binding weakens as in DFT's layers of it, or of one with the same two or more atoms other than H, and steeply beyond the densest, which a small cell can make too sharp for a large ligand. Any other, and NH3, is raised by the layer's spreading pressure times its van der Waals footprint, and if it's volatile by at most its binding. Any attraction in DFT's layers is left out, unless single atoms gather into islands. A gas with a calculated vapour pressure counts as volatile above 1e-4 Pa, a sharp switch that can itself start or stop the growth. Only this cycle's own layers lend their curves, so another cycle on this face may crowd the same fragment differently. A molecule that may lie on top of the layer takes almost no room, so one that evaporates slowly can pile up past a layer. A metal complex's saddle is raised as its reactants are, and any other by the mean of its two sides. There are no hydrogen bonds between unlike species, so NH3 and H2O are hindered too much. In 5678 of our rev-vdW-DF2 calculations of a fragment or a saddle in a layer of another, made after this rule was chosen, the mean rise was 0.52 eV, and 0.80 eV by this rule, whose mean error was 0.50 eV (77% of the rises' mean size). 40% of those layers were of O, CO, Cl or F, and 75% on pure metals. A full layer can jam, since a step's products need their whole size in it, which can give a false lack of growth. Growth can be very sensitive to those sizes: making one residue 7% smaller cut one cycle's a hundredfold, and giving fragments that differ only in H their own sizes, in place of one, moved some onsets by over 200 K, in several functionals alike. The model also assumes that H crowds only H, that bare metal atoms crowd only each other, that a co-reactant's own O, N, halogen, Si, B, Al or Zn species crowd only each other (but for O beside a halide or oxide precursor), and that all the rest crowd each other. In DFT's layers those groups do crowd each other. The assumption stands in for a real layer's defects and for reactions on top of it, so the groups' amounts can add up to more than a real face holds. One further run has a single group. Where a layer was calculated in two cells, and its lone fragment binds more strongly in the wider one than in the narrower, that gain is left out, as is any smaller repulsion. Once off its Al, the alane's amine is crowded with the precursor's residues, on its own layer's curve, but is raised by at most its binding."}, "checks_against_measurements": ["This model missed our pass mark against published processes (70% of each outcome right, and temperatures within 50 K, better than guessing their median and 75% in order). So did an earlier version, whose cases guided its changes. It ran at its own doses, on flat faces, and is fitted to no case, but wasn't built blind to any. Growth counted, self-limited or not, at any temperature that the paper tried, unless one foreign solid stayed favoured. The figures are rev-vdW-DF2's. Its new cases are too few for a pass. Of 6 processes that grew the metal, it grew it in 3, but all of those are just old cases with one more dose. In 6 that grew an oxide or a nitride, it grew no metal, but nothing else either. For 7 precursors, its temperatures of decomposition were a mean 219 K from the published ones (42% of the absolute temperature; +162 K with its sign), or 120 K (23%; +40 K) if their carbon can become graphite, against 85 K for guessing their median. Many of the published ones are only upper bounds, and one is disputed. On the old cases, which are no test of the changes, it grew the metal in 19 of the 24 that did (RPBE in 4, and rev-vdW-DF2 in 2 if every adsorbate crowds every other), and wrongly in 3 of the 11 that didn't. It was off by 78 K (16%; +58 K) in 18 lowest reported temperatures of growth, against 47 K for guessing, and by 267 K (50%; +255 K) in 8 of decomposition, or 126 K (24%; +37 K) with graphite, against 86 K. Temperatures outside 50 to 650 °C count as those ends, and without graphite 9 of the 15 precursors didn't decompose below 650 °C. Most of the processes that grew the metal burn the ligands of Ru, Rh or Ir, and none confirms the model's growth from a chloride, or of a silicide or an aluminide.", "Against the tabulated enthalpies of 26 whole reactions of 12 precursors (halides, carbonyls and RuO₄), for each molecule of precursor, the mean absolute error was 1.57 eV (47% of the mean size) in rev-vdW-DF2, 1.59 (47%) in r²SCAN+rVV10, 1.94 (57%) in optB88-vdW and 1.76 (52%) in RPBE. Every one was too far uphill in every method, so the methods' spread doesn't show this error. VASP repeated three of them in all but RPBE, and was a further 0.05 to 0.36 eV uphill (2% to 13% of the error). In rev-vdW-DF2, 93 differences between them of over 0.3 eV (5.1 on average) were 15% off, and 95% had the right sign. So rev-vdW-DF2 missed our pass mark (0.5 eV and 15%). For 3 that burn two precursors' ligands, the mean absolute error was 5.53 eV (8.9% of the mean size) in rev-vdW-DF2, 4.46 (7.1%) in r²SCAN+rVV10, 5.67 (9.1%) in optB88-vdW and 4.88 (7.8%) in RPBE. So rev-vdW-DF2 missed our pass mark (the same).", "Against 15 barriers of small molecules on Ru, Rh, Ir and NiAl, derived from measurements (three are those of functionals that match molecular beams, one of them RPBE), the mean absolute error was 0.41 eV (46% of the mean size) in rev-vdW-DF2, 0.50 (55%) in r²SCAN+rVV10, 0.35 (39%) in optB88-vdW and 0.16 (18%) in RPBE. On average rev-vdW-DF2 put the 7 from the gas 0.56 eV (77%) too low, the 5 splittings on the surface 0.29 eV (31%) too low and the 3 recombinations 0.28 eV (22%) too high. In rev-vdW-DF2, 29 differences between them of over 0.2 eV (0.87 on average) were 58% off, and 86% had the right sign. So rev-vdW-DF2 missed our pass mark (0.2 eV and 25%, with differences under 50% off and 85% right in sign). RPBE met it. Trends between faces are barely tested. No measured case had a halogen, a precursor or a large ligand, or was on Mo or a silicide.", "Against 9 binding energies of H, O and small molecules on Ru, Rh and Ir, derived from measurements, the mean absolute error was 0.33 eV (29% of the mean size) in rev-vdW-DF2, 0.49 (43%) in r²SCAN+rVV10, 0.33 (29%) in optB88-vdW and 0.29 (25%) in RPBE. In rev-vdW-DF2, all of them were too strong. RPBE's error is mostly that of NH₃ and two alkanes, which it binds too weakly or not at all. In rev-vdW-DF2, 7 differences between them of over 0.2 eV (0.61 on average) were 25% off, and 100% had the right sign. So rev-vdW-DF2 missed our pass mark (0.2 eV and 25%, with differences under 50% off and 85% right in sign). Trends between faces are barely tested. No measured case had a halogen, a precursor or a large ligand, or was on Mo or a compound."], "this_network": {"fragments": 97, "steps": {"with a saddle": 140, "with no saddle on their lowest proposed path": 3, "with an estimated top": 4, "dropped, since a fragment of theirs falls apart by itself": 2}, "layers": 20}, "how_steps_are_given": "Each functional's list is the reaction energy and the barrier (electronic, in eV), and log10 of the rate constant per second at 200, 300 and 400 °C. All are for the bare face, and count from reactants that lie apart, so crowding changes them. A rate is the constant times each reactant's coverage, and a landing's is for one site at its dose's pressure. The bonds and the prefactor are rev-vdW-DF2's, and the prefactor goes with the electronic barrier at 300 °C. The lists of fastest steps rank only scissions, chosen transfers and desorption, and not additions or most other reverse steps, which may be faster.", "cycle": {"simulation": "rev-vdW-DF2's at 250 °C", "outcome": "the cycles deposit an excess of the co-reactant's metal, off the film's composition, with solid IrAl favoured; the co-reactant by itself, from the clean face, goes on depositing its own metal", "its last cycle's balance for each Ir atom, to two figures, without traces but with side reactions, which an endless supply of gas can make huge": "Ir(C2H4)2(acac)(g) + 1500 AlH3(N(CH3)3)(g) → 1500 Al(s) + Ir(s) + 0.62 AlH2(acac)(g) + 1500 N(CH3)3(g) + 2.6 C2H4(g) + 0.77 CO(g) + 2300 H2(g)", "doubt": "For its gases to leave at 250 °C, the model's crowding has to weaken their binding: AlH2(acac)'s by at least 1.8 eV. On a real face they may stay, or react in another way.", "route": "One closed route along that cycle's net flows, for one unit of Ir. Others run beside it, so its net reaction needn't be the balance.", "net": {"reaction": "Ir(C2H4)2(acac)(g) + AlH3(N(CH3)3)(g) → Ir(s) + AlH2(acac)(g) + N(CH3)3(g) + 2 C2H4(g) + 1/2 H2(g)", "electronic energy, and free energy at 200, 300 and 400 °C with each gas at 1 bar, in eV": {"rev-vdW-DF2": [-1.55, -3.54, -3.92, -4.29], "r²SCAN+rVV10": [-1.44, -3.43, -3.81, -4.18], "optB88-vdW": [-1.5, -3.49, -3.86, -4.24], "RPBE": [-1.85, -3.84, -4.21, -4.59]}, "agreement": "The functionals agree on the sign at 300 °C, where they differ by up to 0.40 eV, or 10% of its mean size.", "by_other_methods": {"about": "Enthalpy at 298 K, partly from measurement. The gases and the solid's free atoms are in each method, in Gaussians, with rev-vdW-DF2's vibrations. The atoms condense by their elements' measured enthalpies of sublimation (CRC Handbook, 2000), and a compound forms from its elements in rev-vdW-DF2. It has no spin–orbit coupling, whose lowering of a heavy atom would put deposition further downhill. No rate or simulation uses it. Against the tabulated enthalpies of 12 reductions of gaseous halides and oxides by H₂, the mean absolute error was 0.46 eV (20% of the mean size) in ωB97M-V, 0.55 (23%) in ωB97M(2) and 0.35 (15%) in CCSD(T). So ωB97M-V missed our pass mark (0.5 eV and 15%). On the 26 reactions by which the slabs' methods were checked, the mean absolute error was 0.72 eV (21% of the mean size) in ωB97M-V, 0.85 (25%) in ωB97M(2) and 0.32 (9.4%) in CCSD(T). On the 3 that burn ligands, the mean absolute error was 1.68 eV (2.7% of the mean size) in ωB97M-V, 1.68 (2.7%) in ωB97M(2) and 0.32 (2.1%) in CCSD(T) (on the 1 that gave a value). No scored case had Rh or Ir.", "enthalpy_at_25_°C_eV": {"CCSD(T)": -1.4, "ωB97M-V": -1.69, "ωB97M(2)": -0.91}}}, "doses": [{"dose": "Ir(C2H4)2(acac)", "sum": "Al(s) + Ir(C2H4)2(acac)(g) → Ir(s) + Al(acac)* + 2 C2H4(g)", "steps": [{"step": "Ir(C2H4)2(acac)(g) → Ir(C2H4)2(acac)*", "rev-vdW-DF2": [-2.49, 0.0, 3.6, 3.6, 3.6], "r²SCAN+rVV10": [-3.06, 0.0, 3.6, 3.6, 3.6], "optB88-vdW": [-2.48, 0.0, 3.6, 3.6, 3.6], "RPBE": [0.33, 0.33, -7.3, -6.5, -6.0]}, {"step": "Ir(C2H4)2(acac)* → Ir(C2H4)2* + acac*", "note": "Its top is the highest of several saddles.", "rev-vdW-DF2": [-0.51, 0.44, 8.9, 9.6, 10.2], "r²SCAN+rVV10": [-0.61, 0.47, 8.6, 9.4, 10.0], "optB88-vdW": [-0.42, 0.46, 8.7, 9.5, 10.1], "RPBE": [-0.75, 0.32, 10.2, 10.7, 11.1], "bonds_at_the_saddle": "Ir–O 2.61 Å", "log10_prefactor": 13.5}, {"step": "Ir(C2H4)2* → Ir(C2H4)* + C2H4*", "rev-vdW-DF2": [-0.24, 0.26, 10.0, 10.4, 10.7], "r²SCAN+rVV10": [-0.21, 0.28, 9.7, 10.2, 10.5], "optB88-vdW": [-0.24, 0.27, 9.8, 10.3, 10.6], "RPBE": [-0.31, 0.32, 9.4, 9.9, 10.2], "bonds_at_the_saddle": "Ir–C 2.86 Å", "log10_prefactor": 12.7}, {"step": "Ir(C2H4)* → Ir* + C2H4*", "rev-vdW-DF2": [0.68, 1.09, 0.6, 2.5, 3.9], "r²SCAN+rVV10": [0.74, 1.11, 0.4, 2.4, 3.8], "optB88-vdW": [0.67, 1.12, 0.3, 2.3, 3.7], "RPBE": [1.04, 1.48, -3.6, -0.9, 1.0], "bonds_at_the_saddle": "Ir–C 2.36 Å", "log10_prefactor": 12.1}, {"step": "C2H4* → C2H4(g)", "times": "2", "rev-vdW-DF2": [1.39, 1.39, 2.7, 5.1, 6.8], "r²SCAN+rVV10": [1.6, 1.6, 0.4, 3.2, 5.2], "optB88-vdW": [1.35, 1.35, 3.1, 5.5, 7.1], "RPBE": [0.61, 0.61, 11.0, 12.0, 12.7], "log10_prefactor": 17.3}, {"step": "Al(s) → Al*", "reaction_energy_eV": {"rev-vdW-DF2": -1.25, "r²SCAN+rVV10": -1.29, "optB88-vdW": -1.3, "RPBE": -0.91}}, {"step": "Al* + acac* → Al(acac)*", "note": "Its top is the highest of several saddles.", "rev-vdW-DF2": [-1.48, 0.5, 7.7, 8.7, 9.3], "r²SCAN+rVV10": [-1.45, 0.62, 6.5, 7.6, 8.4], "optB88-vdW": [-1.68, 0.47, 8.1, 9.0, 9.5], "RPBE": [-2.43, 0.51, 7.6, 8.6, 9.2], "bonds_at_the_saddle": "Al–O 2.67 Å", "log10_prefactor": 13.0}, {"step": "Ir* → Ir(s)", "reaction_energy_eV": {"rev-vdW-DF2": -1.83, "r²SCAN+rVV10": -1.93, "optB88-vdW": -1.73, "RPBE": -1.72}}]}, {"dose": "AlH3(N(CH3)3)", "sum": "AlH3(N(CH3)3)(g) + Al(acac)* → Al(s) + AlH2(acac)(g) + N(CH3)3(g) + 1/2 H2(g)", "steps": [{"step": "AlH3(N(CH3)3)(g) → AlH3(N(CH3)3)*", "rev-vdW-DF2": [-4.49, 0.0, 4.9, 4.9, 4.9], "r²SCAN+rVV10": [-5.29, 0.0, 4.9, 4.9, 4.9], "optB88-vdW": [-4.27, 0.0, 4.9, 4.9, 4.9], "RPBE": [-3.33, 0.0, 4.9, 4.9, 4.9]}, {"step": "AlH3(N(CH3)3)* → AlH2(N(CH3)3)* + H*, with no saddle by assumption", "note": "Many starts of AlH3(N(CH3)3)* fell apart as they relaxed on the learned potential PET-MAD, so the simulation lets it split and rejoin with no saddle, beside any path that has one. DFT didn't test that.", "reaction_energy_eV": {"rev-vdW-DF2": -0.08, "r²SCAN+rVV10": -0.05, "optB88-vdW": -0.09, "RPBE": -0.1}}, {"step": "AlH2(N(CH3)3)* → AlH(N(CH3)3)* + H*", "rev-vdW-DF2": [-0.02, 0.13, 12.3, 12.5, 12.6], "r²SCAN+rVV10": [0.01, 0.17, 11.9, 12.2, 12.4], "optB88-vdW": [-0.03, 0.15, 12.1, 12.3, 12.5], "RPBE": [-0.04, 0.13, 12.3, 12.5, 12.6], "bonds_at_the_saddle": "Al–H 2.83 Å", "log10_prefactor": 13.6}, {"step": "AlH(N(CH3)3)* → Al(N(CH3)3)* + H*", "rev-vdW-DF2": [0.0, 0.14, 12.2, 12.4, 12.5], "r²SCAN+rVV10": [0.03, 0.17, 11.9, 12.1, 12.3], "optB88-vdW": [0.0, 0.16, 11.9, 12.2, 12.4], "RPBE": [-0.01, 0.14, 12.1, 12.3, 12.5], "bonds_at_the_saddle": "Al–H 2.83 Å", "log10_prefactor": 13.6}, {"step": "Al(acac)* + H* → AlH(acac)*", "note": "Its lowest proposed path had no saddle. Any further barrier is the height of a pose on that path over the lowest one.", "rev-vdW-DF2": [-0.07, 0.1, 13.0, 13.1, 13.1], "r²SCAN+rVV10": [-0.11, 0.1, 13.0, 13.1, 13.1], "optB88-vdW": [-0.06, 0.15, 12.8, 13.1, 13.1], "RPBE": [-0.06, 0.08, 13.0, 13.1, 13.1], "log10_prefactor": 14.0}, {"step": "AlH(acac)* + H* → AlH2(acac)*", "rev-vdW-DF2": [0.04, 0.11, 12.2, 12.4, 12.5], "r²SCAN+rVV10": [0.01, 0.12, 12.2, 12.3, 12.5], "optB88-vdW": [0.06, 0.15, 11.8, 12.1, 12.2], "RPBE": [-0.04, 0.08, 12.6, 12.7, 12.7], "bonds_at_the_saddle": "Al–H 2.65 Å", "log10_prefactor": 13.3}, {"step": "AlH2(acac)* → AlH2(acac)(g)", "rev-vdW-DF2": [3.81, 3.81, -21.8, -14.9, -10.1], "r²SCAN+rVV10": [4.46, 4.46, -28.7, -20.7, -15.0], "optB88-vdW": [3.71, 3.71, -20.8, -14.1, -9.4], "RPBE": [2.73, 2.73, -10.3, -5.5, -2.1], "log10_prefactor": 18.5}, {"step": "Al(N(CH3)3)* → Al* + N(CH3)3*", "rev-vdW-DF2": [0.43, 1.33, -0.3, 2.1, 3.8], "r²SCAN+rVV10": [0.46, 1.53, -2.4, 0.4, 2.3], "optB88-vdW": [0.44, 1.3, 0.1, 2.4, 4.0], "RPBE": [1.08, 1.39, -0.9, 1.6, 3.3], "bonds_at_the_saddle": "Al–N 3.26 Å", "log10_prefactor": 13.8}, {"step": "N(CH3)3* → N(CH3)3(g)", "rev-vdW-DF2": [1.42, 1.42, 3.2, 5.6, 7.3], "r²SCAN+rVV10": [1.71, 1.71, 0.1, 3.0, 5.1], "optB88-vdW": [1.47, 1.47, 2.7, 5.2, 6.9], "RPBE": [0.16, 0.16, 13.0, 13.1, 13.1], "log10_prefactor": 18.1}, {"step": "2 H* → H2*", "times": "1/2", "rev-vdW-DF2": [0.96, 1.01, 4.0, 6.0, 7.3], "r²SCAN+rVV10": [1.18, 1.19, 2.2, 4.4, 6.0], "optB88-vdW": [0.88, 0.95, 4.7, 6.5, 7.8], "RPBE": [0.77, 0.93, 4.9, 6.7, 7.9], "bonds_at_the_saddle": "H–H 0.76 Å", "log10_prefactor": 14.9}, {"step": "H2* → H2(g)", "times": "1/2", "rev-vdW-DF2": [0.05, 0.05, 11.1, 11.0, 11.0], "r²SCAN+rVV10": [0.06, 0.06, 11.0, 10.9, 10.9], "optB88-vdW": [0.06, 0.06, 11.0, 10.9, 10.9], "RPBE": [-0.02, 0.0, 11.8, 11.6, 11.5], "log10_prefactor": 11.4}, {"step": "Al* → Al(s)", "reaction_energy_eV": {"rev-vdW-DF2": 1.25, "r²SCAN+rVV10": 1.29, "optB88-vdW": 1.3, "RPBE": 0.91}}]}]}, "competing_reactions": {"fastest_steps_of_each_reactant_and_ligand": {"Ir(C2H4)2(acac)*": [{"step": "Ir(C2H4)2(acac)* + H* → Ir(C2H4)2* + Hacac*", "note": "Its top isn't a converged saddle, but is held where a learned potential's was.", "rev-vdW-DF2": [-0.41, 0.37, 10.7, 11.3, 11.7], "r²SCAN+rVV10": [-0.48, 0.55, 8.8, 9.7, 10.4], "optB88-vdW": [-0.3, 0.38, 10.6, 11.2, 11.6], "RPBE": [-0.61, 0.12, 13.0, 13.1, 13.1], "log10_prefactor": 14.6}, {"step": "Ir(C2H4)2(acac)* → Ir(CH3C(O)CC(CH3)O)(C2H4)2* + H*", "rev-vdW-DF2": [-0.61, 0.67, 8.8, 9.7, 10.4], "r²SCAN+rVV10": [-0.7, 0.67, 8.8, 9.7, 10.4], "optB88-vdW": [-0.52, 0.78, 7.6, 8.8, 9.6], "RPBE": [-0.67, 0.61, 9.4, 10.3, 10.9], "bonds_at_the_saddle": "C–H 1.59 Å", "log10_prefactor": 15.6}, {"step": "Ir(C2H4)2(acac)* → Ir(C2H4)2* + acac*", "values": "as above"}, {"step": "Ir(C2H4)2(acac)* → Ir(C2H4)2(acac)(g)", "rev-vdW-DF2": [2.49, 2.49, -6.1, -1.5, 1.6], "r²SCAN+rVV10": [3.06, 3.06, -12.2, -6.6, -2.6], "optB88-vdW": [2.48, 2.48, -6.0, -1.5, 1.7], "RPBE": [-0.33, 0.0, 13.0, 13.1, 13.1], "log10_prefactor": 20.3}], "AlH3(N(CH3)3)*": [{"step": "AlH3(N(CH3)3)* → AlH2(N(CH3)3)* + H*, with no saddle by assumption", "values": "as above"}, {"step": "AlH3(N(CH3)3)* → AlH2(N(CH3)3)* + H*", "rev-vdW-DF2": [-0.08, 0.11, 12.3, 12.5, 12.6], "r²SCAN+rVV10": [-0.05, 0.14, 12.0, 12.2, 12.4], "optB88-vdW": [-0.09, 0.13, 12.2, 12.4, 12.5], "RPBE": [-0.1, 0.12, 12.3, 12.5, 12.6], "bonds_at_the_saddle": "Al–H 2.64 Å", "log10_prefactor": 13.5}, {"step": "AlH3(N(CH3)3)* → AlH3* + N(CH3)3*", "note": "Its top isn't a converged saddle, but is held where a learned potential's was.", "rev-vdW-DF2": [0.21, 1.79, -3.8, -0.7, 1.5], "r²SCAN+rVV10": [0.28, 2.0, -6.0, -2.5, 0.0], "optB88-vdW": [0.15, 1.77, -3.6, -0.5, 1.7], "RPBE": [0.62, 1.56, -1.4, 1.4, 3.3], "log10_prefactor": 15.1}, {"step": "AlH3(N(CH3)3)* → AlH3(N(CH3)3)(g)", "rev-vdW-DF2": [4.49, 4.49, -29.5, -21.4, -15.7], "r²SCAN+rVV10": [5.29, 5.29, -38.0, -28.4, -21.7], "optB88-vdW": [4.27, 4.27, -27.2, -19.5, -14.1], "RPBE": [3.33, 3.33, -17.1, -11.2, -7.0], "log10_prefactor": 18.1}], "C2H4*": [{"step": "C2H4* → CH2CH* + H*", "rev-vdW-DF2": [-0.17, 0.28, 10.9, 11.2, 11.4], "r²SCAN+rVV10": [-0.25, 0.2, 11.7, 11.8, 12.0], "optB88-vdW": [-0.08, 0.4, 9.6, 10.1, 10.5], "RPBE": [-0.06, 0.39, 9.7, 10.2, 10.6], "bonds_at_the_saddle": "C–H 1.48 Å", "log10_prefactor": 13.6}, {"step": "C2H4* → C2H4(g)", "values": "as above"}, {"step": "C2H4* → 2 CH2*", "rev-vdW-DF2": [0.34, 1.45, -1.7, 0.9, 2.8], "r²SCAN+rVV10": [0.27, 1.45, -1.7, 0.9, 2.8], "optB88-vdW": [0.41, 1.52, -2.4, 0.4, 2.3], "RPBE": [0.42, 1.54, -2.6, 0.2, 2.1], "bonds_at_the_saddle": "C–C 2.07 Å", "log10_prefactor": 13.7}], "acac*": [{"step": "acac* → CH3C(O)CC(CH3)O* + H*", "rev-vdW-DF2": [-0.39, 0.5, 9.4, 10.2, 10.7], "r²SCAN+rVV10": [-0.48, 0.52, 9.2, 10.0, 10.5], "optB88-vdW": [-0.36, 0.51, 9.2, 10.0, 10.6], "RPBE": [-0.46, 0.32, 11.2, 11.7, 12.0], "bonds_at_the_saddle": "C–H 1.48 Å", "log10_prefactor": 14.5}, {"step": "acac* → CH3C(CH)O* + CH3CO*", "rev-vdW-DF2": [-0.71, 0.39, 9.1, 9.8, 10.3], "r²SCAN+rVV10": [-0.8, 0.41, 9.0, 9.7, 10.2], "optB88-vdW": [-0.7, 0.37, 9.3, 10.0, 10.4], "RPBE": [-0.94, 0.36, 9.5, 10.1, 10.6], "bonds_at_the_saddle": "C–C 2.10 Å", "log10_prefactor": 13.2}], "N(CH3)3*": [{"step": "N(CH3)3* → CH3N(CH2)CH3* + H*", "rev-vdW-DF2": [-0.29, 0.77, 5.8, 7.1, 7.9], "r²SCAN+rVV10": [-0.38, 0.73, 6.3, 7.4, 8.3], "optB88-vdW": [-0.23, 0.88, 4.7, 6.1, 7.1], "RPBE": [-0.16, 0.9, 4.5, 6.0, 7.0], "bonds_at_the_saddle": "C–H 1.43 Å", "log10_prefactor": 13.8}, {"step": "N(CH3)3* → N(CH3)3(g)", "values": "as above"}]}, "the_precursor_alone": {"about": "One dose and purge of the precursor on the clean face at 400 °C, in rev-vdW-DF2's simulation.", "gases_given_off_less_taken_up_per_nm2": {"H2(g)": 7.9, "CO(g)": 3.4, "Ir(C2H4)2(acac)(g)": -1.8, "C2H4(g)": 1.7, "C2H2(g)": 1.2, "Hacac(g)": 0.11, "CH2CO(g)": 0.0063}, "left_on_each_nm2": {"C*": 3.2, "CH*": 1.2, "C2*": 0.9, "CHC*": 0.27}, "one_of_its_routes": "Ir(C2H4)2(acac)(g) → Ir(s) + 2 C2H4(g) + 2 CO(g) + 5/2 H2(g) + 2 CH* + C*", "steps": [{"step": "Ir(C2H4)2(acac)(g) → Ir(C2H4)2(acac)*", "values": "as above"}, {"step": "Ir(C2H4)2(acac)* → Ir(CH3C(O)CC(CH3)O)(C2H4)2* + H*", "values": "as above"}, {"step": "Ir(CH3C(O)CC(CH3)O)(C2H4)2* → Ir(C2H4)2* + CH3C(O)CC(CH3)O*", "note": "Its lowest proposed path had no saddle. Any further barrier is the height of a pose on that path over the lowest one.", "rev-vdW-DF2": [-0.29, 0.11, 11.4, 11.6, 11.8], "r²SCAN+rVV10": [-0.39, 0.14, 11.2, 11.4, 11.6], "optB88-vdW": [-0.26, 0.06, 11.9, 12.0, 12.1], "RPBE": [-0.54, 0.1, 11.6, 11.7, 11.9], "log10_prefactor": 12.6}, {"step": "CH3C(O)CC(CH3)O* → CH3C(C)O* + CH3CO*", "rev-vdW-DF2": [-0.19, 0.73, 5.0, 6.3, 7.1], "r²SCAN+rVV10": [-0.17, 0.74, 4.9, 6.2, 7.1], "optB88-vdW": [-0.17, 0.83, 4.0, 5.4, 6.4], "RPBE": [-0.48, 0.88, 3.5, 5.0, 6.0], "bonds_at_the_saddle": "C–C 1.90 Å", "log10_prefactor": 12.7}, {"step": "Ir(C2H4)2* → Ir(C2H4)* + C2H4*", "values": "as above"}, {"step": "CH3C(C)O* → CH3CO* + C*", "rev-vdW-DF2": [-0.16, 0.63, 5.1, 6.3, 7.0], "r²SCAN+rVV10": [-0.36, 0.52, 6.3, 7.2, 7.8], "optB88-vdW": [-0.11, 0.71, 4.3, 5.6, 6.5], "RPBE": [0.12, 0.95, 1.7, 3.4, 4.6], "bonds_at_the_saddle": "C–C 1.96 Å", "log10_prefactor": 11.8}, {"step": "Ir(C2H4)* → Ir* + C2H4*", "values": "as above"}, {"step": "CH3CO* → CH2CO* + H*", "times": "2", "rev-vdW-DF2": [0.23, 0.95, 3.2, 4.7, 5.8], "r²SCAN+rVV10": [0.11, 0.88, 3.9, 5.4, 6.4], "optB88-vdW": [0.33, 1.08, 1.8, 3.5, 4.8], "RPBE": [0.49, 1.19, 0.6, 2.6, 4.0], "bonds_at_the_saddle": "C–H 1.48 Å", "log10_prefactor": 13.1}, {"step": "CH2CO* → CHCO* + H*", "times": "2", "rev-vdW-DF2": [-0.23, 0.38, 10.8, 11.3, 11.7], "r²SCAN+rVV10": [-0.17, 0.45, 10.1, 10.7, 11.2], "optB88-vdW": [-0.22, 0.42, 10.3, 10.9, 11.4], "RPBE": [-0.35, 0.26, 12.1, 12.4, 12.6], "bonds_at_the_saddle": "C–H 1.43 Å", "log10_prefactor": 14.7}, {"step": "CHCO* → CO* + CH*", "times": "2", "rev-vdW-DF2": [-1.31, 0.41, 9.4, 10.1, 10.6], "r²SCAN+rVV10": [-1.49, 0.37, 9.9, 10.5, 10.9], "optB88-vdW": [-1.3, 0.44, 9.2, 9.9, 10.4], "RPBE": [-1.37, 0.39, 9.6, 10.3, 10.8], "bonds_at_the_saddle": "C–C 1.66 Å", "log10_prefactor": 13.7}, {"step": "C2H4* → C2H4(g)", "times": "2", "values": "as above"}, {"step": "CO* → CO(g)", "times": "2", "rev-vdW-DF2": [2.18, 2.18, -6.5, -2.7, 0.0], "r²SCAN+rVV10": [2.43, 2.43, -9.2, -4.8, -1.8], "optB88-vdW": [2.13, 2.13, -6.0, -2.3, 0.4], "RPBE": [1.8, 1.8, -2.5, 0.7, 2.9], "log10_prefactor": 16.5}, {"step": "2 H* → H2*", "times": "5/2", "values": "as above"}, {"step": "H2* → H2(g)", "times": "5/2", "values": "as above"}, {"step": "Ir* → Ir(s)", "values": "as above"}]}, "by_thermodynamics": {"about": "Each reactant's most favourable overall reaction by itself or with the film, whatever its rate, among the calculated solids and this network's gases, by rev-vdW-DF2's free energy at 300 °C.", "Ir(C2H4)2(acac)": {"reaction": "Ir(C2H4)2(acac)(g) → Ir(s) + 17/4 C(s) + CO2(g) + 15/4 CH4(g)", "electronic energy, and free energy at 200, 300 and 400 °C with each gas at 1 bar, in eV": {"rev-vdW-DF2": [-4.35, -6.82, -7.28, -7.73], "r²SCAN+rVV10": [-4.37, -6.84, -7.31, -7.76], "optB88-vdW": [-4.28, -6.75, -7.21, -7.66], "RPBE": [-4.21, -6.68, -7.14, -7.59]}, "agreement": "The functionals agree on the sign at 300 °C, where they differ by up to 0.17 eV, or 2% of its mean size."}, "AlH3(N(CH3)3)": {"reaction": "AlH3(N(CH3)3)(g) → AlN(s) + 3 CH4(g)", "electronic energy, and free energy at 200, 300 and 400 °C with each gas at 1 bar, in eV": {"rev-vdW-DF2": [-4.87, -5.97, -6.21, -6.44], "r²SCAN+rVV10": [-5.29, -6.39, -6.63, -6.86], "optB88-vdW": [-4.94, -6.04, -6.27, -6.5], "RPBE": [-4.98, -6.09, -6.32, -6.55]}, "agreement": "The functionals agree on the sign at 300 °C, where they differ by up to 0.42 eV, or 7% of its mean size."}}, "decomposition_in_the_gas": {"method": "Single points in Gaussian bases in our DFT code, on PBE0-D3(BJ) structures, for the single steps that a search with the learned potential OrbMol-v2 found likeliest. Saddles have transition-state theory's rates, and bonds that break without one a ceiling, from rejoining at every collision. The rates are for 10 Pa of the vapour in 100 Pa of N2, and are forward ones alone, so less is lost where the products rejoin. Surfaces, chains and routes of several steps aren't counted, and can be far faster. Against 5 measured rates of silanes' and aluminium alkyls' eliminations at high pressure, the rates were off by a mean factor of 18.1 in ωB97M-V, 19.8 in PBE0-D3(BJ) and 86.0 in r²SCAN-D4. As free-energy barriers, in ωB97M-V, 8 differences between them of over 0.2 eV (0.68 on average) were 29% off, and 100% had the right sign. So ωB97M-V missed our pass mark (tenfold, with differences under 50% off and 85% right in sign). No transition metal's rate was checked, nor the slowing at low pressure. These rates aren't in the simulation.", "Ir(C2H4)2(acac)": {"no_result": "It isn't given here."}, "AlH3(N(CH3)3)": {"fastest_at_400_°C": "AlH3(N(CH3)3) → AlH3 + N(CH3)3", "log10 of a ceiling on the calculated channels' forward rate per second at 200, 300 and 400 °C": {"ωB97M-V": [2.3, 4.2, 5.3], "PBE0-D3(BJ)": [2.3, 4.2, 5.3], "r²SCAN-D4": [2.0, 4.1, 5.2], "ωB97M(2)": [2.2, 4.2, 5.3], "CCSD(T)": [2.1, 4.1, 5.3]}}}}, "simulated_growth": {"about": "Simulated every 25 °C. Growth is the metal's atoms a nm² in the last cycle, and counts from 0.15. It's unlimited, as in chemical vapour deposition, if it's over 30 or if a dose of the precursor by itself still deposits over a quarter as much after 200 to 1,900 s of it, on the shared steps, which lack any traps or routes that this cycle's add. That deposit may then still be changing, by tenfold or more. What one reactant deposits otherwise is named at about that share, and etching is a net loss of the metal. Such rates assume an endless supply of gas. Self-limited growth needn't be saturated, since the cycle may clear the residues that stop a reactant by itself. A window is where growth is self-limited, the metal's share of the deposit is within 9 at.% of the film's, the precursor doesn't go on depositing with its residues, and no foreign solid is named. One is named only if it's favoured at the end of every dose (in unlimited growth, of the precursor's), among the elements and the incomplete set of compounds, nearly all binary, that were calculated. The face also has to hold over one atom a nm² of each of its foreign elements, even if only in whole ligands, so a solid may be favoured within a window too. Of several, the one that gains most for each of its atoms is named, though another may be more stable. All four functionals put every checked deposition from a halide, a carbonyl or RuO4 too far uphill, by about half of its enthalpy's mean size, so a lack of growth, or etching, may be false even where they agree.", "doubt": "The precursor's carbon has no sink in the model's main runs, so any that stays shuts the face, and limits the growth by assumption. A lack of deposition by the precursor alone, or a window's upper end, is therefore no sign that it's stable. In the other limit, if its carbon can also become graphite with no barrier, which may be too easy, the precursor alone first goes on depositing at 150 °C in rev-vdW-DF2. Only bare C atoms and chains become graphite, so any other fragments can jam the face, and delay that by over 100 K.", "rev-vdW-DF2": {"outcomes": {"50 to 125 °C": "no growth of Ir, with solid C favoured", "150 °C": "no growth of Ir, with solid IrAl favoured; the co-reactant by itself, from the clean face, goes on depositing its own metal", "175 to 225 °C": "the cycles deposit an excess of the co-reactant's metal, with solid IrAl favoured; the co-reactant by itself, from the clean face, goes on depositing its own metal", "250 to 375 °C": "the cycles deposit an excess of the co-reactant's metal, off the film's composition, with solid IrAl favoured; the co-reactant by itself, from the clean face, goes on depositing its own metal", "400 to 650 °C": "unlimited growth, off the film's composition, with solid C favoured; the co-reactant by itself, from the clean face, goes on depositing its own metal"}, "°C": [100, 150, 200, 250, 300, 350, 400], "Ir in a cycle": [0, 0, 0.023, 0.24, 0.67, 1.1, 1.2], "Al in a cycle": [0, 0.92, 19, 360, 4400, 34000, 200000], "Ir from the precursor alone, with no sink for its carbon": [0.024, 0, 0, 0, 0.037, 0.18, 0.4], "Ir from the precursor alone, if its residues can form solids, and its carbon graphite, with no barrier": [0.028, 0.17, 2.0, 25, 220, 1400, 6400], "atoms from AlH3(N(CH3)3) alone, in one dose after a long exposure of the clean face": [0, 0.65, 20, 370, 4400, 34000, 200000], "C left in broken ligands by its first dose": [9.4, 9.5, 10, 11, 9.8, 8.1, 6.7], "at_150_°C_where_the_cycles_give_no_growth": {"left_on_each_nm2": {"Al*": 16, "CH*": 6.5, "Al(N(CH3)3)*": 3.2, "CH3C*": 1.9}, "most_limiting_step": "None was found within a few cycles, but making CH2CH* + H* → C2H4* ten times faster both ways helps later. Over the last 20 of 200 more cycles the mean growth is 0.0019 with that haste, and 0.001 without. No other step was followed so long."}}, "r²SCAN+rVV10": {"outcomes": {"50 to 175 °C": "no growth of Ir, with solid C favoured", "200 °C": "no growth of Ir, with solid IrAl favoured; the co-reactant by itself, from the clean face, goes on depositing its own metal", "225 to 275 °C": "the cycles deposit an excess of the co-reactant's metal, with solid IrAl favoured; the co-reactant by itself, from the clean face, goes on depositing its own metal", "300 to 350 °C": "the cycles deposit an excess of the co-reactant's metal, off the film's composition, with solid IrAl favoured; the co-reactant by itself, from the clean face, goes on depositing its own metal", "375 to 650 °C": "unlimited growth, off the film's composition, with solid C favoured; the co-reactant by itself, from the clean face, goes on depositing its own metal"}, "°C": [100, 150, 200, 250, 300, 350, 400], "Ir in a cycle": [0, 0, 0, 0.032, 0.25, 0.55, 0.9], "Al in a cycle": [0, 0, 0.3, 4.9, 79, 840, 6500], "Ir from the precursor alone, with no sink for its carbon": [0.016, 0, 0, 0, 0.021, 0.11, 0.4], "Ir from the precursor alone, if its residues can form solids, and its carbon graphite, with no barrier": [0.017, 0.031, 0.45, 4.9, 44, 300, 1600], "atoms from AlH3(N(CH3)3) alone, in one dose after a long exposure of the clean face": [0, 0, 0.21, 5.7, 79, 840, 6500], "still_changing_in_the_last_cycle": "200 °C", "C left in broken ligands by its first dose": [11, 11, 11, 9.8, 10, 9.6, 8.7], "at_200_°C_where_the_cycles_give_no_growth": {"left_on_each_nm2": {"Al*": 16, "CH*": 8.1, "Al(N(CH3)3)*": 3.4, "CH3C*": 1.1}, "most_limiting_step": "C2H4* → C2H4(g), in the dose and purge of AlH3(N(CH3)3). Its barrier on the bare face is 1.60 eV. Made ten times faster both ways, it raises the growth a few cycles later from 0.0022 to 0.0034, the most of 17 tried that pile up no residue. Over the last 20 of 200 more cycles the mean growth is 0.0067 with that haste, and 0.0026 without."}}, "optB88-vdW": {"outcomes": {"50 to 100 °C": "no growth of Ir, with solid C favoured", "125 °C": "no growth of Ir, with solid IrAl favoured; the co-reactant by itself, from the clean face, goes on depositing its own metal", "150 to 200 °C": "the cycles deposit an excess of the co-reactant's metal, with solid IrAl favoured; the co-reactant by itself, from the clean face, goes on depositing its own metal", "225 to 350 °C": "the cycles deposit an excess of the co-reactant's metal, off the film's composition, with solid IrAl favoured; the co-reactant by itself, from the clean face, goes on depositing its own metal", "375 to 650 °C": "unlimited growth, off the film's composition, with solid C favoured; the co-reactant by itself, from the clean face, goes on depositing its own metal"}, "°C": [100, 150, 200, 250, 300, 350, 400], "Ir in a cycle": [0.0097, 0, 0.067, 0.88, 2.4, 2.9, 4.3], "Al in a cycle": [0, 1.9, 41, 750, 8400, 62000, 350000], "Ir from the precursor alone, with no sink for its carbon": [0.018, 0, 0, 0.006, 0.094, 0.7, 2.2], "Ir from the precursor alone, if its residues can form solids, and its carbon graphite, with no barrier": [0.018, 0.24, 2.7, 32, 280, 1700, 7500], "atoms from AlH3(N(CH3)3) alone, in one dose after a long exposure of the clean face": [0, 1.6, 42, 750, 8400, 62000, 350000], "still_changing_in_the_last_cycle": "100 to 125 °C", "C left in broken ligands by its first dose": [9.1, 9.1, 13, 14, 14, 10, 5.5], "at_125_°C_where_the_cycles_give_no_growth": {"left_on_each_nm2": {"Al*": 15, "CH3C(C)O*": 3.7, "Al(N(CH3)3)*": 3.4, "CH3C*": 1.4}, "most_limiting_step": "None was found within a few cycles, but making CH3CO* → CH2CO* + H* ten times faster both ways helps later. Over the last 20 of 200 more cycles the mean growth is 0.0014 with that haste, and 0.00029 without. No other step was followed so long."}}, "RPBE": {"outcomes": {"50 °C": "no growth of Ir, with solid AlN favoured", "75 to 150 °C": "no growth of Ir, with solid IrAl favoured", "175 °C": "no growth of Ir, with solid IrAl favoured; the co-reactant by itself, from the clean face, goes on depositing its own metal", "200 to 650 °C": "the cycles deposit an excess of the co-reactant's metal, with solid IrAl favoured; the co-reactant by itself, from the clean face, goes on depositing its own metal"}, "°C": [100, 150, 200, 250, 300, 350, 400], "Ir in a cycle": [0, 0, 0, 0, 0, 0, 0], "Al in a cycle": [0, 0.12, 4.3, 98, 1300, 11000, 73000], "Ir from the precursor alone, with no sink for its carbon": [0, 0, 0, 0, 0, 0, 0], "Ir from the precursor alone, if its residues can form solids, and its carbon graphite, with no barrier": [0, 0, 0, 0, 0, 0, 0], "atoms from AlH3(N(CH3)3) alone, in one dose after a long exposure of the clean face": [0, 0.12, 4.3, 98, 1300, 11000, 73000], "still_changing_in_the_last_cycle": "150 °C", "C left in broken ligands by its first dose": [0, 0, 0, 0, 0, 0, 0], "at_175_°C_where_the_cycles_give_no_growth": {"left_on_each_nm2": {"Al*": 16, "Al(N(CH3)3)*": 3.4}}}, "rev-vdW-DF2, if every adsorbate crowds every other": {"50 °C": "no growth of Ir", "75 °C": "no growth of Ir, with solid IrAl favoured", "100 to 125 °C": "no growth of Ir, with solid C favoured", "150 to 200 °C": "no growth of Ir, with solid IrAl favoured", "225 to 325 °C": "no growth of Ir, with solid C favoured", "350 to 650 °C": "no growth of Ir, with solid IrAl favoured"}}, "one_simulated_cycle": {"about": "Cycle 8 of rev-vdW-DF2's simulation at 250 °C, on each nm². Only the largest amounts are given.", "doses": [{"dose": "Ir(C2H4)2(acac)", "gases_given_off_less_taken_up": {"C2H4(g)": 0.43, "N(CH3)3(g)": 0.27, "Ir(C2H4)2(acac)(g)": -0.24}, "left_after_its_purge": {"Al*": 16, "CH*": 6.1, "Al(N(CH3)3)*": 2.1, "AlH*": 2.0, "C*": 0.59, "CHC*": 0.47}}, {"dose": "AlH3(N(CH3)3)", "gases_given_off_less_taken_up": {"H2(g)": 550, "AlH3(N(CH3)3)(g)": -360, "N(CH3)3(g)": 360, "C2H4(g)": 0.19, "CO(g)": 0.18, "AlH2(acac)(g)": 0.15}, "left_after_its_purge": {"Al*": 16, "CH*": 6.1, "Al(N(CH3)3)*": 2.4, "AlH*": 1.9, "C*": 0.8, "CHC*": 0.43}}]}, "simulated_window_up_to_400_°C": {"rev-vdW-DF2": "none", "r²SCAN+rVV10": "none", "optB88-vdW": "none", "RPBE": "none", "agreement": "No functional has one.", "rev-vdW-DF2, if every adsorbate crowds every other": "none"}}